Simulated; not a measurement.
{"formula": "Ba2AgAuAs2", "space_group": "P-6m2", "property": "Mössbauer parameters", "of": {"nucleus": "197Au"}, "method": {"name": "r²SCAN+rVV10", "program": "dft", "known_error": "Those of linear gold(I) were 11 to 38% too small, and those of square-planar gold(III) up to 1.9 mm/s off, most of all where the measured one is near zero."}, "notes": ["Spin–orbit coupling is left out, which can move the gradients at and beside Au. In our tests it moved some heavy elements' by next to nothing, and Bi's in Bi₂Se₃ by over half.", "The line was fitted to shifts from −1.47 to +2.45 mm/s, so one outside that range may be further off."], "structure": {"cell": {"a": 4.578, "c": 8.975}, "sites": [["Ba", "2g", 0, 0, 0.2506], ["Ag", "1c", "1/3", "2/3", 0], ["Au", "1f", "2/3", "1/3", 0.5], ["As", "1d", "1/3", "2/3", 0.5], ["As", "1e", "2/3", "1/3", 0]], "relaxed_in": "r²SCAN+rVV10", "starting_structure": "a calculated one from the Open Quantum Materials Database"}, "values": {"sites": {"Au": {"isomer_shift_mm_per_s": null, "quadrupole_splitting_mm_per_s": 4.98, "Vzz_1e21_V_per_m2": 46.9, "asymmetry": 0, "Vzz_axis": "along c"}}}, "ground_state": {"method": "r²SCAN+rVV10", "program": "dft", "energy_above_hull_meV_per_atom": 1, "magnetic_order": "none"}, "notes_on_the_results": {"notes": ["The parameters are for atoms at rest. Velocities are for the γ ray of 77.3 keV. The splitting has the sign of eQVzz, for the ground level's tabulated quadrupole moment Q of +547 mb (Stone, IAEA, INDC(NDS)-0833, 2021).", "At Au the isomer shift comes out as +3.28 mm/s.", "By Löwdin's projections in the DFT code, Au's d orbitals hold 9.65 electrons, and dxy + dx²−y² − (dxz + dyz)/2 − dz² is −0.04, with z along the axis of Vzz. These counts move charge from anions to cations, so they compare only between sites with like neighbours, and to about 0.03 electron. A positive imbalance makes Vzz more positive, but uneven p orbitals, which aren't counted, often outweigh it.", "The isomer shift is against a source in Pt, from the density at the nucleus by a straight line that is fitted to the measured shifts of 12 sites. It misses those by nearly a fifth of their range, so the shift isn't given as a value."]}, "run_times": {"this_property": ["r²SCAN+rVV10 single point with electric field gradients (6 atoms, 2,916 k-points): 89 s on 4 vCPUs (Intel Xeon).", "r²SCAN+rVV10 single point with electric field gradients on a coarser k-mesh as a check (6 atoms, 1,372 k-points): 43 s on 4 vCPUs (Intel Xeon).", "r²SCAN+rVV10 single point (6 atoms, 726 k-points): 27 s on 4 vCPUs (AMD EPYC).", "Together these used 11 vCPU-minutes."]}}